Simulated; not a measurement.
{"material": "amorphous SiO₂/largely crystalline HfO₂ with an oxide layer of 50% Ge and 50% Zr", "family": "dipole layers between amorphous silica and largely crystalline hafnia", "design": {"dopant": "Ge", "codopant": "Zr", "share": 50}, "added_cations_1e14_per_cm2": {"Ge": 3.63, "Zr": 3.63}, "method": "Learned potentials made this structure. NEP89 quenched the two films, and PET-MAD relaxed them, and then, with every mass set to 25 u, melted the middle of the stack at 5000 K, held it at 3200 K for 4.5 ps, cooled it to 1400 K in 9 ps and then to 100 K, and relaxed it. r²SCAN at 500 eV (PAW, Γ point, dipole correction) then relaxed it for up to 12 steps, towards 0.12 eV/Å. Atoms tagged 0 stayed where the potentials put them, and those tagged 2 moved as one body. The undoped stacks' and crystalline oxides' values were calculated beforehand in the DFT code, with the same PAW files. A threshold shift is the vacuum step of a blank, which is the same stack with a layer of HfO₂, less this stack's.", "check_against_measurements": "This method missed its check: for six elements, differences between mean shifts were 0.32 V off, where 0.25 was allowed and predicting no change gives 0.44. That supports a large change's direction, and not its size. The other quantities are unchecked. No measured shift was compared for Ge. No measured shift was compared for Zr.", "limits": "There is no silicon channel, gate metal or fixed charge, and the layer was put at the interface by hand. The potentials have no explicit long-range electrostatics. PET-MAD's energies favour large dipoles more than r²SCAN's do, so it probably exaggerates differences between layers. The slab's free faces can set its gap. The melt's height is fixed by an assumed volume for each oxide, which the added thickness mostly repeats.", "note": "This is one small glass. Its step scatters from glass to glass by 0.6 to 1.2 V, depending on the layer, so only the mean of many is a prediction. A state's shares are as the DFT code divides it among the atoms, and another division would give other shares.", "zero_of_the_shifts": "The blank only adds HfO₂ to HfO₂, which should shift nothing, yet its vacuum step lies 0.26 ± 0.05 V from that of the stack with no layer, for an unknown cause. So the zero of these shifts is unsure by about that much, and those from the blank were mostly more negative than the measured ones. This layer's mean shift is negative from the blank and positive from the stack with no layer, so the calculation doesn't show which way it moves a threshold.", "threshold_shift_of_all_cells_V": {"mean": -0.046, "standard_error": 0.062, "cells": 127, "mean_from_the_stack_with_no_layer": 0.218}, "r2SCAN": {"vacuum_step_hafnia_less_silica_eV": -1.947, "slab_gap_eV": 3.098, "highest_filled_state_shares": {"O": 0.93, "Si": 0.07, "Hf": 0.0, "Zr": 0.0, "Ge": 0.0}, "lowest_empty_state_shares": {"O": 0.39, "Si": 0.0, "Hf": 0.61, "Zr": 0.0, "Ge": 0.0}, "threshold_shift_V": 1.063, "largest_force_left_eV_per_angstrom": 0.12, "dopants": {"Ge": {"effective_coordination_number": 3.98, "oxygen_bond_angstrom": 1.748, "share_of_its_oxygens_on_Si": 0.21, "share_of_its_oxygens_on_Hf": 0.43}, "Zr": {"effective_coordination_number": 5.31, "oxygen_bond_angstrom": 2.086, "share_of_its_oxygens_on_Si": 0.21, "share_of_its_oxygens_on_Hf": 0.63}}, "Si_O_Si_bridges": 43, "oxygens_on_one_Si": 9, "O_O_bonds": 0}, "structure_from_the_learned_potentials": {"cell_angstrom": [10.5, 10.5, 29.0], "elements": "O Si O O O O Si O O O Si O O Si O O Si Si Si O O Si O O O Si Si O Si O O O Si O O Si Si O O Si O Si O Si O O O O Si Si O O Si O O Si O O Si O O O O O O O Si O O O Si O O O Hf O O O O O Hf O O Hf O O Hf O O O Hf O O O Hf O O O Hf O Hf O O O O O O O O O O O Hf O O Hf Hf Hf O O Hf O O Hf Hf Hf Hf Hf Hf Hf O O O Hf Hf Hf O O O O O O Hf O O O O O O Zr O O O Zr Zr O O O Ge Zr O O Ge O O Ge O Ge", "tags": "010010001011001101110100101100110100100110001000000100100001011101101111112212221112112212212112212111222112122222112122222121222111111121111212111111111111111111111111", "positions_angstrom": [[7.891, 5.193, 6.246], [9.258, 1.784, 10.323], [6.822, 0.282, 7.976], [1.609, 0.13, 7.927], [1.89, 1.49, 10.194], [0.536, 1.276, 5.805], [8.693, 3.921, 6.911], [8.406, 7.182, 7.948], [2.416, 6.921, 13.424], [0.491, 7.145, 7.84], [8.931, 4.651, 10.027], [9.566, 3.327, 10.825], [2.058, 3.404, 5.297], [9.74, 7.282, 8.886], [9.735, 6.066, 9.999], [7.284, 9.314, 9.828], [4.563, 2.6, 8.185], [2.944, 5.874, 14.517], [3.228, 2.942, 13.732], [7.429, 4.908, 10.546], [5.439, 8.671, 7.68], [8.655, 9.399, 10.706], [3.94, 5.146, 5.158], [1.858, 6.798, 5.567], [4.45, 2.13, 14.417], [4.308, 0.776, 5.856], [6.029, 5.63, 10.888], [6.4, 7.425, 13.749], [6.03, 9.64, 8.83], [7.02, 7.79, 5.774], [3.309, 8.908, 11.788], [4.072, 0.914, 11.683], [7.302, 1.797, 8.242], [6.237, 7.221, 11.11], [4.41, 7.724, 5.412], [0.564, 7.515, 6.244], [6.716, 8.172, 12.336], [9.622, 7.086, 5.616], [4.414, 2.258, 5.108], [3.222, 2.048, 10.919], [7.758, 1.863, 9.771], [1.221, 1.483, 8.729], [6.127, 2.892, 8.283], [3.434, 6.524, 5.894], [5.663, 4.286, 16.081], [3.928, 3.719, 7.231], [5.436, 10.142, 5.499], [4.317, 1.161, 7.448], [8.194, 6.815, 6.367], [3.628, 3.622, 5.642], [8.135, 2.38, 6.958], [3.651, 4.52, 14.015], [0.884, 2.815, 6.226], [3.536, 6.479, 7.504], [9.766, 8.649, 9.769], [1.424, 10.497, 6.305], [8.848, 4.271, 8.471], [2.868, 0.084, 5.568], [5.616, 8.594, 6.063], [10.14, 1.465, 9.006], [0.703, 9.109, 5.986], [7.664, 4.287, 14.236], [2.922, 3.026, 12.144], [4.772, 9.884, 9.793], [10.112, 3.799, 6.137], [4.038, 2.697, 9.69], [3.55, 5.668, 8.905], [1.507, 2.741, 7.742], [5.014, 5.565, 9.579], [5.013, 8.68, 17.761], [4.525, 9.906, 11.396], [2.284, 5.223, 9.609], [5.836, 9.544, 12.263], [4.815, 6.091, 18.206], [10.066, 0.653, 22.363], [8.318, 10.037, 22.076], [10.095, 0.841, 20.172], [6.566, 9.715, 23.888], [8.317, 7.313, 21.884], [8.314, 2.063, 21.876], [9.594, 4.908, 18.58], [10.279, 10.252, 16.148], [6.542, 6.315, 20.289], [4.815, 8.567, 23.465], [9.976, 6.325, 20.085], [9.23, 0.38, 11.172], [1.315, 8.569, 23.469], [1.314, 4.79, 22.078], [3.206, 3.22, 16.923], [4.815, 10.038, 22.073], [8.315, 3.314, 23.462], [6.51, 1.136, 20.18], [8.316, 4.788, 22.076], [10.09, 3.379, 19.894], [8.106, 7.563, 19.863], [3.067, 2.022, 23.832], [3.07, 7.273, 23.841], [7.984, 6.408, 18.263], [6.566, 5.902, 22.367], [2.97, 0.929, 20.216], [8.333, 7.676, 16.493], [5.114, 0.986, 17.879], [4.813, 4.79, 22.077], [6.562, 7.274, 23.836], [6.564, 2.022, 23.83], [2.146, 6.604, 18.045], [0.988, 4.227, 17.942], [4.812, 7.314, 21.881], [3.136, 6.051, 20.239], [4.813, 2.063, 21.876], [10.062, 2.021, 23.835], [1.315, 10.038, 22.076], [3.065, 0.653, 22.361], [1.312, 7.316, 21.886], [1.587, 8.169, 15.851], [8.359, 2.158, 19.817], [8.317, 8.566, 23.467], [10.108, 10.415, 18.119], [3.064, 9.715, 23.889], [1.312, 2.066, 21.879], [4.814, 3.314, 23.462], [10.067, 9.713, 23.892], [10.063, 7.271, 23.844], [1.659, 7.604, 19.825], [10.065, 5.904, 22.37], [1.296, 2.241, 19.776], [1.314, 3.316, 23.464], [6.567, 0.651, 22.361], [3.064, 5.904, 22.369], [6.606, 10.081, 18.144], [0.556, 8.93, 18.934], [8.281, 0.939, 18.216], [4.208, 6.501, 15.308], [6.506, 4.983, 17.826], [4.825, 7.549, 19.665], [4.628, 1.952, 19.713], [6.564, 4.462, 23.89], [1.89, 2.549, 14.512], [10.049, 6.479, 17.092], [7.757, 3.947, 19.223], [6.981, 9.282, 16.244], [10.065, 4.462, 23.892], [5.07, 2.391, 16.284], [3.063, 4.462, 23.892], [1.728, 5.383, 15.523], [9.868, 2.737, 15.582], [8.351, 4.373, 16.908], [5.551, 5.053, 12.311], [1.197, 9.514, 13.567], [1.188, 2.867, 16.331], [5.181, 3.559, 18.577], [8.538, 8.875, 18.229], [6.508, 8.872, 19.815], [5.225, 8.226, 15.807], [6.002, 5.367, 14.252], [3.947, 9.165, 14.588], [7.022, 2.022, 15.905], [9.44, 7.988, 14.877], [2.745, 8.663, 13.418], [3.245, 4.743, 18.408], [3.236, 8.668, 19.99], [6.702, 6.593, 16.099], [0.293, 9.073, 14.992], [2.97, 3.38, 19.838], [8.272, 8.598, 12.078], [8.213, 3.25, 15.546], [1.006, 1.461, 17.908], [1.175, 6.675, 16.608]]}, "structure_after_r2SCAN": {"cell_angstrom": [10.5, 10.5, 29.0], "elements": "O Si O O O O Si O O O Si O O Si O O Si Si Si O O Si O O O Si Si O Si O O O Si O O Si Si O O Si O Si O Si O O O O Si Si O O Si O O Si O O Si O O O O O O O Si O O O Si O O O Hf O O O O O Hf O O Hf O O Hf O O O Hf O O O Hf O O O Hf O Hf O O O O O O O O O O O Hf O O Hf Hf Hf O O Hf O O Hf Hf Hf Hf Hf Hf Hf O O O Hf Hf Hf O O O O O O Hf O O O O O O Zr O O O Zr Zr O O O Ge Zr O O Ge O O Ge O Ge", "tags": "010010001011001101110100101100110100100110001000000100100001011101101111112212221112112212212112212111222112122222112122222121222111111121111212111111111111111111111111", "positions_angstrom": [[7.891, 5.193, 6.246], [9.245, 1.798, 10.332], [6.822, 0.282, 7.976], [1.609, 0.13, 7.927], [1.906, 1.475, 10.183], [0.536, 1.276, 5.805], [8.693, 3.921, 6.911], [8.406, 7.182, 7.948], [2.142, 7.157, 13.331], [0.491, 7.145, 7.84], [8.899, 4.662, 10.027], [9.526, 3.342, 10.841], [2.058, 3.404, 5.297], [9.74, 7.282, 8.886], [9.71, 6.073, 10.005], [7.272, 9.314, 9.832], [4.563, 2.6, 8.185], [2.672, 6.099, 14.414], [2.962, 3.147, 13.682], [7.392, 4.926, 10.547], [5.439, 8.671, 7.68], [8.642, 9.407, 10.705], [3.94, 5.146, 5.158], [1.858, 6.798, 5.567], [4.178, 2.367, 14.413], [4.308, 0.776, 5.856], [5.985, 5.655, 10.854], [6.246, 7.529, 13.699], [6.03, 9.64, 8.83], [7.02, 7.79, 5.774], [3.149, 9.134, 11.72], [4.123, 1.06, 11.664], [7.302, 1.797, 8.242], [6.192, 7.25, 11.07], [4.41, 7.724, 5.412], [0.564, 7.515, 6.244], [6.631, 8.233, 12.281], [9.622, 7.086, 5.616], [4.414, 2.258, 5.108], [3.193, 2.13, 10.898], [7.75, 1.868, 9.771], [1.221, 1.483, 8.729], [6.127, 2.892, 8.283], [3.434, 6.524, 5.894], [5.381, 4.522, 16.035], [3.928, 3.719, 7.231], [5.436, 10.142, 5.499], [4.317, 1.161, 7.448], [8.194, 6.815, 6.367], [3.628, 3.622, 5.642], [8.135, 2.38, 6.958], [3.348, 4.743, 13.883], [0.884, 2.815, 6.226], [3.536, 6.479, 7.504], [9.752, 8.648, 9.779], [1.424, 10.497, 6.305], [8.848, 4.271, 8.471], [2.868, 0.084, 5.568], [5.616, 8.594, 6.063], [10.141, 1.487, 9.023], [0.703, 9.109, 5.986], [7.415, 4.454, 14.21], [2.757, 3.094, 12.09], [4.758, 9.943, 9.766], [10.112, 3.799, 6.137], [4.013, 2.768, 9.673], [3.522, 5.657, 8.892], [1.507, 2.741, 7.742], [4.997, 5.568, 9.543], [4.734, 8.915, 17.659], [4.457, 10.026, 11.353], [2.261, 5.212, 9.601], [5.742, 9.591, 12.218], [4.502, 6.346, 18.144], [9.745, 0.961, 22.304], [7.997, 10.345, 22.017], [9.784, 1.126, 20.112], [6.245, 10.023, 23.828], [7.996, 7.621, 21.825], [7.993, 2.371, 21.817], [9.296, 5.171, 18.529], [10.013, 10.484, 16.089], [6.227, 6.608, 20.221], [4.494, 8.875, 23.406], [9.67, 6.603, 20.036], [9.213, 0.388, 11.174], [0.994, 8.877, 23.409], [0.993, 5.098, 22.019], [2.909, 3.5, 16.861], [4.494, 10.346, 22.014], [7.994, 3.622, 23.403], [6.202, 1.444, 20.151], [7.995, 5.096, 22.017], [9.779, 3.651, 19.838], [7.8, 7.841, 19.79], [2.746, 2.33, 23.773], [2.749, 7.581, 23.782], [7.702, 6.666, 18.211], [6.244, 6.21, 22.308], [2.654, 1.21, 20.163], [8.061, 7.912, 16.421], [4.801, 1.223, 17.85], [4.492, 5.098, 22.018], [6.241, 7.582, 23.776], [6.243, 2.33, 23.771], [1.835, 6.863, 17.981], [0.686, 4.474, 17.879], [4.49, 7.622, 21.822], [2.822, 6.332, 20.182], [4.492, 2.371, 21.817], [9.741, 2.329, 23.776], [0.994, 10.346, 22.016], [2.744, 0.961, 22.302], [0.991, 7.624, 21.827], [1.32, 8.428, 15.792], [8.045, 2.429, 19.758], [7.996, 8.874, 23.408], [9.798, 10.684, 18.053], [2.743, 10.023, 23.829], [0.991, 2.374, 21.819], [4.493, 3.622, 23.403], [9.746, 10.021, 23.832], [9.742, 7.579, 23.785], [1.332, 7.866, 19.755], [9.744, 6.212, 22.311], [0.988, 2.516, 19.713], [0.992, 3.624, 23.405], [6.246, 0.959, 22.301], [2.743, 6.212, 22.31], [6.311, 10.32, 18.027], [0.192, 9.194, 18.924], [7.978, 1.189, 18.17], [3.956, 6.707, 15.187], [6.209, 5.249, 17.78], [4.512, 7.833, 19.58], [4.321, 2.216, 19.657], [6.243, 4.77, 23.831], [1.616, 2.76, 14.456], [9.768, 6.73, 17.023], [7.444, 4.22, 19.189], [6.698, 9.512, 16.139], [9.744, 4.77, 23.833], [4.774, 2.642, 16.273], [2.742, 4.77, 23.833], [1.469, 5.634, 15.45], [9.582, 2.932, 15.55], [8.068, 4.602, 16.878], [5.422, 5.111, 12.263], [0.963, 9.756, 13.499], [0.908, 3.104, 16.268], [4.876, 3.807, 18.506], [8.231, 9.132, 18.141], [6.2, 9.158, 19.726], [4.966, 8.429, 15.714], [5.765, 5.529, 14.188], [3.698, 9.375, 14.504], [6.725, 2.249, 15.941], [9.186, 8.229, 14.817], [2.503, 8.891, 13.318], [2.934, 5.009, 18.349], [2.911, 8.935, 19.875], [6.424, 6.818, 16.076], [0.035, 9.318, 14.918], [2.659, 3.651, 19.778], [8.201, 8.636, 12.081], [7.935, 3.445, 15.543], [0.711, 1.713, 17.852], [0.893, 6.927, 16.521]]}, "run_times": ["melt and quench of 2 cells with the learned potential PET-MAD, 64 runs (168 atoms): 2,109 to 6,136 s each on 4 vCPUs (AMD EPYC, Intel Xeon).", "r²SCAN relaxation, 128 runs (168 atoms): 109 to 1,569 s each on 16 vCPUs (AMD EPYC, Intel Xeon).", "HSE06 single point, 4 runs (168 atoms): 424 to 1,477 s each on 16 vCPUs (AMD EPYC, Intel Xeon)."]}